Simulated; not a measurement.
{"formula": "Cu2GaTe2S", "space_group": "Cc", "property": "plasma frequency and Fermi velocity", "method": {"name": "r²SCAN", "program": "The DFT code and BoltzTraP2 26.3.1", "known_error": "In our tests on 28 metals, its plasma frequencies missed the measured ones by 13% in the median and were mostly too high, most of all in the magnets Fe and FeSn, at 1.7 and 2.6 times the measured."}, "notes": ["BoltzTraP2 interpolated the bands from 595 irreducible k-points. The sums over the Fermi surface are at 300 K, without spin–orbit coupling. The plasma frequency is Drude's, unscreened. All electrons are taken to have one mean free path λ, which isn't calculated. Correlations that make electrons heavier are left out."], "values": {"plasma_frequency_eV": 2.57, "rms_fermi_velocity_1e5_m_per_s": 3.71, "resistivity_times_mean_free_path_1e-16_ohm_m2": 30.0, "lowest_plasma_frequency_eV": 2.28, "highest_plasma_frequency_eV": 2.78, "resistivity_times_mean_free_path_along_best_axis_1e-16_ohm_m2": 26.2, "resistivity_times_mean_free_path_along_worst_axis_1e-16_ohm_m2": 39.5}, "structure": {"cell": {"a": 7.045, "b": 12.13, "c": 7.058, "beta": 111.43}, "sites": [["Cu", "4a", 0, 0.0654, 0], ["Cu", "4a", 0.0196, 0.2287, 0.5406], ["Ga", "4a", 0.0599, 0.413, 0.0428], ["Te", "4a", 0.3948, 0.0883, 0.1423], ["Te", "4a", 0.4024, 0.2606, 0.6535], ["S", "4a", 0.4074, 0.4214, 0.1564]], "relaxed_in": "r²SCAN", "starting_structure": "a calculated one from the Open Quantum Materials Database"}, "ground_state": {"method": "r²SCAN", "program": "dft", "energy_above_hull_meV_per_atom": 33, "magnetic_order": "none"}, "notes_on_the_results": {"notes": ["The plasma frequency is 2.78 eV at 8° from [101], 2.63 at 8° from [10−1] and 2.28 along b, with a root mean square of 2.57. On their own k-mesh, these sums have 0.43 states per eV and atom at the Fermi level.", "The resistivity times λ is 26.2 × 10⁻¹⁶ Ω m² at 12° from the normal to the ab plane, 27.4 at 12° from a and 39.5 along b, with a harmonic mean of 30.0."]}, "run_times": {"this_property": ["r²SCAN single point with band energies, 5 runs (12 atoms, 180 k-points): from 21 s (bands at 84 k-points) to 75 s (bands at 320 k-points) on 16 vCPUs (AMD EPYC), summing to 3.8 min.", "BoltzTraP2, band interpolation and Boltzmann transport, 3 runs (12 atoms, 5 bands): from 2 s (84 irreducible k-points) to 3 s (595 irreducible k-points) on 4 vCPUs (Intel Xeon), summing to 7 s.", "Together these used 62 vCPU-minutes."]}}